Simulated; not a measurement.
{"formula": "Y5Cu2Bi", "space_group": "I4/mcm", "property": "Bader charges", "method": {"name": "r²SCAN, with Bader's analysis of an all-electron density by linearised augmented plane waves (LAPW), on the structure that was relaxed by PAW", "program": "The DFT code, after a first analysis in the DFT code", "known_error": "LAPW is used since a first analysis by PAW showed a very flat density between the atoms. There a small change of the density can create, remove or multiply the electrons outside the atoms, and the DFT code warns that even a small error or strain can change an atom's charge by over 1 e. We give no figure for LAPW's own error, and these values are for one functional, one volume and one k-mesh, and for its default basis. A larger basis can still change or remove a faint maximum."}, "notes": ["Sites are numbered by element in the order of the structure's list, and are given only where an element's atoms differ by 0.05 e or more.", "A Bader charge is not an oxidation state: in a salt it's usually smaller, and in an alloy it also counts how the atoms share the space.", "Our own script averages the atoms' charges, and gives any maximum of the density on a bond between two like atoms of a non-metal or metalloid to those atoms.", "Electrons between the atoms, as in an electride, count as an atom's unless the density has a maximum there.", "The values leave out spin–orbit coupling."], "values": {"mean_charges_e": {"Y": 1.33, "Cu": -2.13, "Bi": -2.14}, "charges_of_unlike_sites_e": {"Y1": 1.41, "Y2": 1.31}, "mean_basin_volumes_Å3": {"Y": 19.8, "Cu": 30.5, "Bi": 44.4}, "electrons_outside_the_atoms_per_formula_unit": 0.23}, "structure": {"cell": {"a": 7.967, "c": 13.043}, "sites": [["Y", "4c", 0, 0, 0], ["Y", "16l", 0.154, 0.654, 0.1388], ["Cu", "8h", 0.3684, 0.8684, 0], ["Bi", "4a", 0, 0, 0.25]], "relaxed_in": "r²SCAN", "starting_structure": "a calculated one from the Alexandria database"}, "ground_state": {"method": "r²SCAN", "program": "dft", "energy_above_hull_meV_per_atom": 2, "magnetic_order": "none"}, "notes_on_the_results": {"notes": ["The density has maxima away from the nuclei, whose 0.23 electrons per formula unit belong to no atom.", "Those maxima are faint: on the way to a nearby nucleus the density falls by at most 0.71%. The charges of a formula unit's atoms add up to the electrons outside the atoms, and so depend on them too.", "No other run in this record confirms LAPW's figures."]}, "run_times": {"this_property": ["r²SCAN single point with Bader charges (16 atoms, 245 k-points): 16 s on 16 vCPUs (AMD EPYC).", "r²SCAN all-electron LAPW single point with Bader charges (16 atoms, 245 k-points): 3.9 min on 4 vCPUs (Intel Xeon).", "Together these used 20 vCPU-minutes."]}}